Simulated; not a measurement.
{"formula": "Na4Al3Si3O12Cl", "space_group": "P-43n", "property": "Raman spectrum", "method": {"name": "harmonic modes at Γ, from force constants, Born charges and Raman tensors by perturbation theory in r²SCAN, with Placzek's formula for a powder's areas at 532 nm and 300 K, off resonance", "program": "The DFT code, with our own scripts for the modes, their symmetries and their areas", "known_error": "In our tests on 40 insulators, half of 110 measured Raman lines were met within 1.4%, and nine in ten within 7%; the line of largest area was the one that is measured strongest in 8 of 10 crystals (whose spectra we took from memory), and no efficiency was set against a measured one."}, "notes": ["Strongest means of largest area. Widths aren't calculated, and a narrow line may stand taller.", "Only a few kinds of bond are examined in naming a mode's motion, so it may also stretch others.", "Polar modes are given at their transverse frequencies, with only the Raman area that is scattered within about 15 cm⁻¹ of those. Their longitudinal and oblique waves scatter at other frequencies, and are left out of the lines, the total and the shares.", "Stability away from Γ wasn't calculated.", "The remaining notes are on the crystal's structure and ground state.", "The gap in r²SCAN is typically 20 to 30% too narrow, by our tests."], "caution": "The crystal's structure or ground state is in some doubt; see the notes after the results.", "values": {"lines_allowed_by_symmetry": 32, "strongest_line_cm-1": 469, "strongest_line_percent_of_area": 52, "strongest_line_efficiency_1e-9_per_cm_per_sr": 15, "total_efficiency_1e-9_per_cm_per_sr": 30, "lines": [{"frequency_cm-1": 96, "symmetry": "T2", "area_percent_of_strongest": 1, "kinetic_energy_and_motion": "O 43%, Cl 27%, Na 23%"}, {"frequency_cm-1": 111, "symmetry": "T2", "area_percent_of_strongest": 2, "kinetic_energy_and_motion": "Cl 39%, O 35%"}, {"frequency_cm-1": 130, "symmetry": "T2", "area_percent_of_strongest": "<1", "kinetic_energy_and_motion": "O 61%, Si 22%"}, {"frequency_cm-1": 145, "symmetry": "E", "area_percent_of_strongest": "<1", "kinetic_energy_and_motion": "Na 47%, O 38%"}, {"frequency_cm-1": 156, "symmetry": "T2", "area_percent_of_strongest": "<1", "kinetic_energy_and_motion": "Na 82%"}, {"frequency_cm-1": 175, "symmetry": "A1", "area_percent_of_strongest": 11, "kinetic_energy_and_motion": "Na 84%, O 16%"}, {"frequency_cm-1": 176, "symmetry": "E", "area_percent_of_strongest": "<1", "kinetic_energy_and_motion": "Na 99%"}, {"frequency_cm-1": 189, "symmetry": "T2", "area_percent_of_strongest": 2, "kinetic_energy_and_motion": "Na 74%, Cl 21%"}, {"frequency_cm-1": 205, "symmetry": "T2", "area_percent_of_strongest": "<1", "kinetic_energy_and_motion": "Na 59%, O 29%"}, {"frequency_cm-1": 238, "symmetry": "E", "area_percent_of_strongest": "<1", "kinetic_energy_and_motion": "Na 51%, O 39%"}, {"frequency_cm-1": 240, "symmetry": "T2", "area_percent_of_strongest": "<1", "kinetic_energy_and_motion": "O 39%, Al 24%, Si 20%"}, {"frequency_cm-1": 271, "symmetry": "A1", "area_percent_of_strongest": 23, "kinetic_energy_and_motion": "O 85%, Na 15%"}, {"frequency_cm-1": 294, "symmetry": "E", "area_percent_of_strongest": 1, "kinetic_energy_and_motion": "O 84%"}, {"frequency_cm-1": 297, "symmetry": "T2", "area_percent_of_strongest": 9, "kinetic_energy_and_motion": "O 86%"}, {"frequency_cm-1": 369, "symmetry": "T2", "area_percent_of_strongest": "<1", "kinetic_energy_and_motion": "O 68%, Al 28%"}, {"frequency_cm-1": 408, "symmetry": "E", "area_percent_of_strongest": "<1", "kinetic_energy_and_motion": "O 62%, Al 28%"}, {"frequency_cm-1": 410, "symmetry": "T2", "area_percent_of_strongest": "<1", "kinetic_energy_and_motion": "O 65%, Al 22%"}, {"frequency_cm-1": 431, "symmetry": "T2", "area_percent_of_strongest": "<1", "kinetic_energy_and_motion": "O 54%, Al 32%"}, {"frequency_cm-1": 460, "symmetry": "T2", "area_percent_of_strongest": 3, "kinetic_energy_and_motion": "O 67%, Si 25%"}, {"frequency_cm-1": 469, "symmetry": "A1", "area_percent_of_strongest": 100, "kinetic_energy_and_motion": "O 99%"}, {"frequency_cm-1": 480, "symmetry": "E", "area_percent_of_strongest": "<1", "kinetic_energy_and_motion": "O 86%"}, {"frequency_cm-1": 499, "symmetry": "E", "area_percent_of_strongest": 2, "kinetic_energy_and_motion": "O 94%"}, {"frequency_cm-1": 612, "symmetry": "E", "area_percent_of_strongest": 1, "kinetic_energy_and_motion": "Al 38%, O 37%, Si 26%"}, {"frequency_cm-1": 674, "symmetry": "T2", "area_percent_of_strongest": "<1", "kinetic_energy_and_motion": "Al 50%, Si 26%, O 25%"}, {"frequency_cm-1": 718, "symmetry": "T2", "area_percent_of_strongest": "<1", "kinetic_energy_and_motion": "Al 36%, Si 32%, O 32%"}, {"frequency_cm-1": 738, "symmetry": "T2", "area_percent_of_strongest": 2, "kinetic_energy_and_motion": "Al 38%, O 35%, Si 27%"}, {"frequency_cm-1": 970, "symmetry": "T2", "area_percent_of_strongest": 4, "kinetic_energy_and_motion": "O 70%, Si 27%; stretches Si–O"}, {"frequency_cm-1": 977, "symmetry": "T2", "area_percent_of_strongest": 3, "kinetic_energy_and_motion": "O 69%, Si 28%; stretches Si–O"}, {"frequency_cm-1": 983, "symmetry": "A1", "area_percent_of_strongest": 18, "kinetic_energy_and_motion": "O 100%; stretches Si–O"}, {"frequency_cm-1": 991, "symmetry": "T2", "area_percent_of_strongest": 2, "kinetic_energy_and_motion": "O 69%, Si 28%; stretches Si–O"}, {"frequency_cm-1": 1012, "symmetry": "E", "area_percent_of_strongest": 1, "kinetic_energy_and_motion": "O 89%; stretches Si–O"}, {"frequency_cm-1": 1060, "symmetry": "E", "area_percent_of_strongest": 4, "kinetic_energy_and_motion": "O 69%, Si 29%; stretches Si–O"}], "optical_modes_by_where_symmetry_allows_them": {"Raman": "4A1 + 10E", "Raman and infrared": "18T2", "neither Raman nor infrared": "6A2 + 17T1"}, "mean_electronic_permittivity": 2.21}, "structure": {"cell": {"a": 8.867}, "sites": [["Na", "8e", 0.1771, 0.1771, 0.1771], ["Al", "6c", 0.25, 0.5, 0], ["Si", "6d", 0.25, 0, 0.5], ["O", "24i", 0.0641, 0.3612, 0.649], ["Cl", "2a", 0, 0, 0]], "relaxed_in": "r²SCAN", "starting_structure": "a measured one from the Crystallography Open Database"}, "ground_state": {"method": "r²SCAN", "program": "dft", "energy_above_hull_meV_per_atom": 0, "magnetic_order": "none"}, "notes_on_the_results": {"notes": ["In the vibration at 469 cm⁻¹, with the largest move of an atom taken as 0.1 Å, the first-order changes of length include +0.03 Å for Si–O (1.62 Å long), +0.04 Å for Al–O (1.74 Å long) and −0.09 Å for Na–O (2.33 Å long).", "The remaining notes are on the crystal's structure and ground state.", "Learned potentials relaxed some other structures of this formula and put them higher, and DFT didn't calculate them, so one may still be lower."]}, "run_times": {"this_property": ["r²SCAN DFPT Γ-point phonons, permittivity and Born charges with their ground state (46 atoms, 3×3×3 k-mesh, further k-points of its own for the field's response): 93 s on 16 vCPUs (AMD EPYC).", "r²SCAN DFPT Raman tensors and χ⁽²⁾ with their ground state (46 atoms, 2×2×2 k-mesh, 3×3×3 k-mesh for the density and further k-points of its own for the field's response): 1.8 min on 16 vCPUs (Intel Xeon).", "Together these used 54 vCPU-minutes."]}}